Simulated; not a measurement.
{"formula": "RbMnZrSe3", "space_group": "Cmcm", "property": "magnetocrystalline anisotropy and orbital moments", "method": {"name": "r²SCAN with spin–orbit coupling, in the projected form, by second variation, summed by tetrahedra", "program": "dft", "known_error": "On 20 ferromagnetic metals in our tests, given their measured structures and orders, it had the measured easy direction for 16 and the anisotropy constant within a factor of two for 10, but another order can reverse its sign. r²SCAN has no unique form for spins that can tilt. On 60 random magnets with small cells, in the DFT code but with smearing, older PAW data and coarser k-meshes, the spin–orbit part in its multicollinear form, which we trust less, differed from the projected form's by a median of 21%, and had the other sign for 6. In the projected form, second variation came within 10% of self-consistent runs for 56 of the 58 of those that had both."}, "notes": ["The anisotropy is for 0 K, and includes the dipolar energy. We haven't tested the orbital moments against measurements.", "An element's sites are numbered as they come in the structure.", "The remaining notes are on the crystal's structure and ground state.", "Without a U, r²SCAN+rVV10 can turn an insulating sulfide or selenide with moments into a metal, as r²SCAN did GaV₄S₈ in our tests, though most such metals had no gap in HSE06 either.", "r²SCAN+rVV10 can give a metal moments that are too large, or that the real one lacks, and can choose the wrong order."], "caution": "Some of these results are doubtful; see the notes after them.", "structure": {"cell": {"a": 3.957, "b": 15.204, "c": 10.339}, "sites": [["Rb", "4c", 0, 0.2566, 0.25], ["Mn", "4c", 0, 0.5383, 0.25], ["Zr", "4a", 0, 0, 0], ["Se", "4c", 0, 0.9383, 0.25], ["Se", "8f", 0, 0.3772, 0.5478]], "relaxed_in": "r²SCAN+rVV10", "starting_structure": "a calculated one from the Alexandria database"}, "values": {"anisotropy_constant_MJ_per_m3": 0.0012, "anisotropy_energy_meV_per_magnetic_atom": 0.0012, "hard_axis": "c", "direction_is_clear_of_the_k_point_error": false, "spin_magnetisation_T": 0.3, "orbital_moments_μB": {"spins along b": {"Mn": 0.026, "Zr": -0.026}, "spins along a": {"Mn": 0.026, "Zr": -0.023}}}, "ground_state": {"method": "r²SCAN+rVV10", "program": "dft", "energy_above_hull_meV_per_atom": 14, "magnetic_order": "ferrimagnetic", "kind_of_order_is_decided_in_this_method": false}, "notes_on_the_results": {"notes": ["Spin–orbit coupling is added to the collinear state by second variation. In r²SCAN the spin moments within atomic spheres are Mn 3.90, Zr −0.30, Se1 0.05 μB. The magnetic atoms are taken to be those of Mn.", "The easiest direction comes out as b. Spins along a cost 0.0012 meV per magnetic atom more, and along c, the hardest, 0.3896. The barrier between the first two is K = 0.001 MJ/m³, to within about 0.005 from the k-points and how they are summed. K is too near its error, so which direction is easier isn't settled.", "In meV per magnetic atom, the energy along a less that along b is made of +0.0366 from spin–orbit coupling in second variation with smearing, −0.0049 from removing the smearing and −0.0305 from the dipolar fields between the atoms (without a sample's shape). Half the change in each element's spin–orbit energy is Rb +0.0004, Mn +0.0473, Zr −0.0243, Se +0.0103. That splits what two elements cause together equally between them, and would add up to the first part if second order were exact.", "Orbital moments are means over a site's atoms, projected on orthogonalised (Löwdin) atomic orbitals, in second variation, and positive where parallel to the atom's spin.", "The anisotropy field 2|K|/M would be 0.0100 T and the hardness 0.13, but no field, magnetic hardness or energy product is given as a value, since K's sign isn't settled.", "The dipolar part is summed over the spin density of the run without spin–orbit coupling. It leaves out each atom's field on itself, taking an atom to be all the points that lie nearest to it. With touching spheres as the atoms, it would be −0.0297 meV per magnetic atom, in place of −0.0305.", "In its projected form, r²SCAN sees the spin density only along the direction that is being tested, so a tilt of the spins away from that direction has no exchange field.", "The finest k-mesh has 1,152 points. The directions' energies are summed on it by tetrahedra, which have no smearing but converge more slowly with the k-mesh. The density, the spin and orbital moments and the elements' shares have a Gaussian smearing of 0.1 eV. The PAW data and the cutoff, of 528 eV, are the defaults of the DFT code.", "The remaining notes are on the crystal's structure and ground state.", "The magnetic order is undecided, since the lowest states are too close to rank with confidence."]}, "run_times": {"this_property": ["r²SCAN single point (12 atoms, 144 k-points, spin-polarised): 26 s on 8 vCPUs (Intel Xeon).", "NumPy and SciPy, dipolar sum over the spin density: 10 s on 8 vCPUs (Intel Xeon).", "r²SCAN single point with force-theorem magnetic anisotropy, continued from the converged state (12 atoms, 144 k-points, 1,152-point k-mesh for the non-self-consistent bands, spin-polarised): 3.8 min on 8 vCPUs (Intel Xeon).", "Together these used 35 vCPU-minutes."]}}